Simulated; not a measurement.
{"formula": "Mn2B", "space_group": "I4/mcm", "property": "relaxed structure and ground state", "method": {"name": "RPBE", "program": "dft", "in_general": "The crystal is relaxed with density functional theory in a plane-wave PAW code, using RPBE, a GGA functional, with spin. DFT starts from a learned potential's guess (PET-MAD or PET-OMat) where that lies near the starting structure, and from the starting structure too where the guess goes far. A few collinear magnetic orders are tried wherever a moment survives, and the relaxation keeps the starting symmetry unless such an order lowers it. All this is at 0 K, for perfectly ordered crystals, without zero-point energy, spin–orbit coupling, a Hubbard U or long-range dispersion forces."}, "values": {"volume_Å3_per_atom": 9.12, "density_g_per_cm3": 7.32, "formation_energy_eV_per_atom": -0.387, "band_gap_eV": 0.0, "magnetic_order": "antiferromagnetic", "net_spin_moment_μB_per_formula_unit": 0.0, "largest_atomic_spin_moment_μB": 1.61}, "structure": {"cell": {"a": 5.103, "c": 4.203}, "sites": [["Mn", "8h", 0.1613, 0.6613, 0], ["B", "4a", 0, 0, 0.25]], "relaxed_in": "RPBE", "starting_structure": "a measured one from the Crystallography Open Database", "before_relaxation": {"space_group": "I4/mcm", "cell": {"a": 5.148, "c": 4.208}, "sites": [["Mn", "8h", 0.163, 0.663, 0], ["B", "4a", 0, 0, 0.25]]}}, "measured": ["Measured at an unlisted temperature: a = 5.148 Å and c = 4.208 Å (Acta Chemica Scandinavica, 1950; COD 1511237). The relaxed volume is 1.9% smaller. In the measured cell, the relaxed fractional coordinates put every atom within 0.02 Å of its measured place."], "notes_on_the_results": {"notes": ["Relaxed Mn₂B: space group I4/mcm, 6 atoms in the primitive cell, 9.12 Å³ per atom, 7.32 g/cm³", "Neighbours: Mn has 4 B at 2.18 Å and 11 Mn at 2.33 to 2.71 Å. B has 2 B at 2.10 Å and 8 Mn at 2.18 Å.", "Formation energy: −0.387 eV per atom, from α-Mn (space group I-43m, taken as ferrimagnetic, unlike the real metal) and α-rhombohedral B (space group R-3m).", "Magnetism: antiferromagnetic, with no net moment. Spins are opposed in all of the Mn–Mn pairs at 2.33 Å and in all at 2.46 Å. The spins form alternating (110) layers, 1.3 to 2.3 Å apart. The moments within atomic spheres, whose radii are about 0.4 of each atom's shortest bond and so grow with it, are Mn ±1.61 and 0.00 μB.", "This is the lowest state found from 24 collinear starts. On one structure close to the final one, rougher runs with fewer k-points give the states these energies in meV per magnetic atom, by the share of Mn–Mn pairs that are opposed: this order (all at 2.33 Å and all at 2.46 Å), −74; all at 2.33 Å, all at 2.46 Å and half at 2.67 Å (1.1 μB on Mn), −62; none at 2.33 Å, none at 2.46 Å and all at 2.67 Å (0.6 μB on Mn), −19.5; all at 2.33 Å, none at 2.46 Å and half at 2.67 Å, −14.4; no moments, 0. With each relaxed and with the full k-points, this state lies 59 meV per magnetic atom below the state without moments. The atoms that count as magnetic here are half of the Mn.", "This order strains the crystal by up to 0.4%, which is averaged out in the structure above.", "Band gap (RPBE): none, so it is a metal. The density of states at the Fermi level, averaged over about 0.1 eV, is 0.58 per eV per atom."]}, "run_times": {"this_calculation": ["RPBE single point, 34 runs: from 3 s (6 atoms, 640 k-points, light settings) to 45 s (6 atoms, 12×12×12 k-mesh, spin-polarised) on 4 vCPUs, summing to 5.6 min.", "RPBE relaxation, 5 runs (6 atoms, 9×9×9 k-mesh): from 5 s (6 steps) to 16 s (spin-polarised, 8 steps) on 4 vCPUs (AMD EPYC), summing to 57 s.", "RPBE relaxation, 2 runs (6 atoms, 9×9×9 k-mesh, spin-polarised): 6 s (6 steps) and 14 s (8 steps) on 16 vCPUs.", "RPBE single point with band energies (6 atoms, 12×12×12 k-mesh, bands at 621 k-points, spin-polarised): 12 s on 16 vCPUs (AMD EPYC).", "Together these used 35 vCPU-minutes."]}}